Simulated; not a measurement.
{"formula": "Li3Zn2SbO6", "space_group": "C2/m", "property": "point defect", "of": {"defect": "Sb on Zn's site"}, "method": {"name": "r²SCAN supercell at one k-point, searched from several starting structures in PBEsol, corrected for its size, and set against HSE06's band edges", "program": "VASP 6.6.1, with our DFT code for the band edges and the permittivity, and pydefect 0.10.1 for the correction"}, "notes": ["Charges from +3 to +1 were calculated, in a supercell of 96 atoms whose images lie 10.4 Å apart. There, at one mean-value k-point, away from Γ, VASP relaxed eleven defect structures with PBEsol, and then, with r²SCAN, the best at each charge that the defect held. A relaxation stops, often at its first step in the second functional, once it is predicted to gain under 4 meV more in the first or 8 meV in the second, and that gain is counted. One that runs out of steps may have up to 50 meV left. The size correction (after Kumagai and Oba) uses a static permittivity of 14 to 25 by axis.", "The remaining notes are on the crystal's structure and ground state.", "The gap in r²SCAN is typically 20 to 30% too narrow, by our tests."], "caution": "Some of these results are doubtful; see the notes after them.", "values": {"host_band_gap_eV": 4.55, "stable_charges": [3, 1], "further_charges_may_be_stable": true, "transition_levels": [{"charges": "+3/+1", "above_valence_band_eV": 2.89, "below_conduction_band_eV": 1.65}], "formation_energy_with_fermi_level_at_valence_band_top_eV": {"+3": -5.98, "+2": -2.8, "+1": -0.19}, "formation_energy_with_fermi_level_in_mid_gap_eV": 0.84, "growth_for_these_energies": {"favours_the_defect": "most", "chemical_potentials_from_elements_at_0_K_eV": {"Sb": 0.0, "Zn": -0.86}, "in_equilibrium_with": ["the phases into which the crystal would decompose, in its place", "solid ZnO from the Materials Project", "solid Li₃SbO₄ from the Materials Project", "solid LiSbO₂ from the Materials Project"]}, "opposite_growth": {"chemical_potentials_from_elements_at_0_K_eV": {"Sb": -4.07, "Zn": -2.17}, "in_equilibrium_with": ["the phases into which the crystal would decompose, in its place", "O₂ gas at 1000 K and 1 bar", "solid ZnO from the Materials Project", "solid Li₃SbO₄ from the Materials Project", "solid Li₅SbO₅ from the Materials Project"], "adds_to_formation_energy_eV": 2.76}, "capture_of_a_carrier": {"charge_before": 1, "captures": "hole", "zero_phonon_line_eV": 2.61, "relaxation_energy_eV": 1.27, "mean_phonon_energy_meV": 64, "huang_rhys_factor": 19.9, "classical_barrier_to_nonradiative_capture_eV": 0.35, "emission_peak_if_radiative_eV": 1.34, "emission_width_at_300_K_eV": 0.73}}, "structure": {"cell": {"a": 5.246, "b": 9.035, "c": 5.181, "beta": 110.21}, "sites": [["Li", "2a", 0, 0, 0], ["Li", "4g", 0, 0.329, 0], ["Zn", "4h", 0, 0.1664, 0.5], ["Sb", "2d", 0, 0.5, 0.5], ["O", "4i", 0.263, 0, 0.7284], ["O", "8j", 0.235, 0.3425, 0.7356]], "relaxed_in": "r²SCAN", "starting_structure": "a calculated one from the Materials Project"}, "ground_state": {"method": "r²SCAN", "program": "our DFT code", "energy_above_hull_meV_per_atom": 13, "magnetic_order": "none"}, "notes_on_the_results": {"notes": ["Aligned by the mean electrostatic potential, HSE06's valence-band top lies 0.94 eV below r²SCAN's, and its conduction-band bottom 0.28 eV above r²SCAN's, whose gap is 3.33 eV with the supercell's settings. These values leave out spin–orbit coupling, which hardly changes the ground state's gap. Unless it is said below, a deep level stays put while those edges move, so its depth changes by that edge's shift.", "The level (+3/+1) takes more than one electron at once (negative U), and there the charge +2 lies 0.29 eV higher.", "At a charge of +3, it has 6 O at 1.99 Å, where Zn had 6 O at 2.11 to 2.14 Å. At a charge of +1, it has 6 O at 2.19 to 2.29 Å, where Zn had 6 O at 2.11 to 2.14 Å.", "These energies put the crystal 13 meV per atom above its competing phases of other formulas, which is within the functional's error, so it is taken as level with them, which narrows the chemical potentials' range or fixes them.", "At a charge of +1 the defect can capture a hole from the valence-band top, which frees 2.61 eV. The atoms then move, by 1.5 amu^½ Å in mass-weighted distance, and give 1.27 eV to phonons, so the emission peaks at 1.34 eV. Of that relaxation, 0.42 eV is the correction for the cell's size, mostly for the ions' polarisation beyond it. The motion and its forces are only those within the cell. By the forces that set off that motion, the phonons' mean energy is 64 meV, and so the Huang–Rhys factor is 20. That makes the band 0.67 eV wide at half its height in the cold, and 0.73 eV at 300 K. The two states' parabolas cross 0.35 eV up, which is the classical barrier to capture without light. Any error in HSE06's gap passes into these energies. This capture is at the level (+2/+1), 2.61 eV above the valence-band top and 1.94 eV below the conduction-band bottom. That isn't among the levels above, since the state at a charge of +2 misses being stable by 0.29 eV where it comes nearest. In that state, with one unpaired electron and 40% of the atoms' spin on one Sb and one O, it has 6 O at 2.10 to 2.14 Å, where Zn had 6 O at 2.11 to 2.14 Å. Stiff modes rule the phonons' mean energy, so the Huang–Rhys factor is a lower bound. The hole is taken from its band's edge, though by this method it first traps itself in this crystal, by 0.65 eV, which would lower the zero-phonon line by as much. In our tests in GaN, this method's emission peaks were 0.15 to 0.9 eV too low.", "No run was made at a negative charge, since the search stops where PBEsol shows no level of the defect's own for more electrons, so such a state isn't ruled out. No search was made for a distortion that traps its electron on the host's atoms, and one so light is taken to stay free.", "No charge more negative than +1 was calculated. The defect may rearrange again to take more carriers, so which of those are stable isn't known.", "These numbers aren't settled, and are only for information. With the Fermi level at the valence-band top, the formation energy came out at 4.34 eV at a charge of 0. Counted from the valence-band top, the runs put the level (+1/0) at 4.53 eV.", "O₂ is taken as no richer than at 1000 K and 1 bar, and all else is at 0 K. With the Fermi level less than 1.99 eV above the valence-band top its energy is below zero, so it would form until it had pushed the Fermi level back.", "The size correction reaches 1.9 eV, so the energy at a charge of +3 is less sure. Only the nearest neighbours are listed, so longer bonds may be left out. HSE06 often makes so wide a gap too narrow, by a few tenths of an eV or, in the widest, by over 2 eV, so levels may lie further from one edge or both than is given, and one just inside the true gap may be missed. The edges' error also passes into the formation energies of charged states, and of those with a shallow or localised carrier."], "on_the_method": {"known_error": "This sort of defect wasn't checked systematically, but donors' levels deeper than 0.1 eV were 0.4 eV from measured ones on average, and anion vacancies' 0.6 eV; formation energies were 0.5 eV off for Schottky and Frenkel pairs, nearly all in halides, and a like calculation of neutral oxygen vacancies was 0.8 eV off."}}, "run_times": {"this_property": ["Our DFT code, r²SCAN single point (12 atoms, 100 k-points): 9 s on 4 vCPUs (AMD EPYC).", "Our DFT code, HSE06 single point with band energies (12 atoms, 40 k-points, bands at 2 k-points): 23 s on 16 vCPUs (AMD EPYC).", "Our DFT code, r²SCAN single point with band energies (12 atoms, 180 k-points, bands at 4 k-points): 12 s on 4 vCPUs (AMD EPYC).", "Our DFT code, r²SCAN DFPT Γ-point phonons, permittivity and Born charges with their ground state (12 atoms, 100 k-points, further k-points of its own for the field's response): 21 s on 16 vCPUs (AMD EPYC).", "pydefect, finite-size charge corrections, 16 runs: 2 to 4 s each on 4 vCPUs (AMD EPYC), summing to 40 s.", "Its runs, timed or not, include those on the perfect crystal, and any on an element, but not those behind its hull of competing phases."]}}